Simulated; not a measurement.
{"formula": "Cd2SeS", "space_group": "P-4m2", "property": "point defect", "of": {"defect": "F on Se's site"}, "method": {"name": "DD-RSH-CAM supercell at one k-point, with the atoms held where r²SCAN+rVV10 left them after a search in PBEsol, and corrected for its size", "program": "VASP 6.6.1, with our DFT code for the band gap and the permittivities, and pydefect 0.10.1 for the correction", "known_error": "Seventeen donors' levels were 0.19 eV from measured ones on average, but the six deeper than 0.1 eV were 0.4 off and the worst 1.7."}, "notes": ["Charges from +1 to −1 were calculated, in a supercell of 48 atoms whose images lie 11.2 Å apart. There, at one mean-value k-point, away from Γ, VASP relaxed ten defect structures with PBEsol, and then, with r²SCAN+rVV10, the best at each charge that the defect held. A relaxation stops, often at its first step in the second functional, once it is predicted to gain under 4 meV more in the first or 8 meV in the second, and that gain is counted. One that runs out of steps may have up to 50 meV left. The size correction (after Kumagai and Oba) uses a static permittivity of 9.4.", "Only the nearest neighbours are listed, so longer bonds may be left out.", "The remaining notes are on the crystal's structure and ground state.", "The gap in r²SCAN+rVV10 is typically 20 to 30% too narrow, by our tests."], "caution": "Some of these results are doubtful; see the notes after them.", "structure": {"cell": {"a": 4.226, "c": 5.973}, "sites": [["Cd", "2g", 0, 0.5, 0.2621], ["Se", "1a", 0, 0, 0], ["S", "1c", 0.5, 0.5, 0.5]], "relaxed_in": "r²SCAN+rVV10", "starting_structure": "a calculated one from the Open Quantum Materials Database"}, "values": {"host_band_gap_eV": 2.27, "stable_charges": [1, -1], "further_charges_may_be_stable": true, "transition_levels": [{"charges": "+1/-1", "above_valence_band_eV": 2.23, "below_conduction_band_eV": 0.04}]}, "ground_state": {"method": "r²SCAN+rVV10", "program": "our DFT code", "energy_above_hull_meV_per_atom": 7, "magnetic_order": "none"}, "notes_on_the_results": {"notes": ["VASP then ran DD-RSH-CAM on three of the defect's structures and on the perfect cell, with the atoms held. Those are the states that were stable in r²SCAN or might become so, and the hybrid hasn't tested any other charge. The valence-band top is the perfect cell's highest level, moved by r²SCAN's step from its k-point to the true top, and the gap of 2.3 eV is DD-RSH-CAM's by our DFT code. DD-RSH-CAM's share of exact exchange falls from 100% at short range to 17% at long range, which is the inverse of the crystal's electronic permittivity, and is half way between at 0.4 Å.", "As the Fermi level rises through the gap, the defect's charge goes from +1 to −1. (+1/−1) lies 2.23 eV above the valence-band top and 0.04 eV below the conduction-band bottom. It takes more than one electron at once, but there the charge 0 lies 0.02 eV higher by a hydrogen-like estimate, so near that a negative U isn't shown.", "Counting from the valence-band top, the study from r²SCAN+rVV10's energies, in HSE06's gap of 1.8 eV, has (+1/−1) at 1.67 eV. That puts (+1/−1) 0.08 eV below HSE06's conduction-band bottom.", "At a charge of +1, it has 3 Cd at 2.34 to 2.36 Å, where Se had 4 Cd at 2.63 Å (of which 1 Cd is now 3.29 Å away), and lies 0.3 Å off the site. At a charge of −1, it has 2 Cd at 2.19 Å, where Se had 4 Cd at 2.63 Å (of which 2 Cd are now 2.94 to 3.04 Å away), and lies 1.2 Å off the site, and 2 Cd atoms have moved 0.7 to 0.8 Å towards the defect's site.", "The level (+1/−1) lies so near the conduction-band bottom that the charge −1 may not be stable."]}, "run_times": {"this_property": ["Our DFT code, r²SCAN DFPT permittivity and Born charges with their ground state (4 atoms, 216 k-points, 1,000-point k-mesh for the density and further k-points of its own for the field's response): 80 s on 4 vCPUs (AMD EPYC).", "Our DFT code, RPA@r²SCAN dielectric matrix at one q-point with its ground state (4 atoms, 4 k-points, 957 empty bands, 150 eV screening cutoff): 12 s on 16 vCPUs (Intel Xeon).", "Our DFT code, DD-RSH-CAM single point (4 atoms, 245 k-points): 61 s on 16 vCPUs (Intel Xeon).", "Our DFT code, DD-RSH-CAM's screened stand-in single point with band energies (4 atoms, 245 k-points, bands at 1 k-point): 75 s on 16 vCPUs (Intel Xeon).", "Our DFT code, r²SCAN single point, 2 runs (4 atoms): 4 s (96 k-points) and 8 s (392 k-points) on 4 vCPUs (AMD EPYC).", "Our DFT code, r²SCAN single point with band energies, 2 runs (4 atoms, 96 k-points): 6 s (bands at 3 k-points) and 7 s (bands at 78 k-points) on 4 vCPUs (AMD EPYC).", "Our DFT code, HSE06 single point with band energies (4 atoms, 245 k-points, bands at 1 k-point): 75 s on 16 vCPUs (Intel Xeon).", "Our DFT code, r²SCAN single point with band energies (4 atoms, 245 k-points, bands at 4 k-points): 10 s on 4 vCPUs (Intel Xeon).", "Our DFT code, r²SCAN DFPT Γ-point phonons, permittivity and Born charges with their ground state (4 atoms, 216 k-points, 1,000-point k-mesh for the density and further k-points of its own for the field's response): 3.3 min on 4 vCPUs (Intel Xeon).", "pydefect, finite-size charge corrections, 10 runs: 2 to 3 s each on 4 vCPUs, summing to 22 s.", "Its runs, timed or not, include those on the perfect crystal, and the semilocal search for the defect's structures."]}}